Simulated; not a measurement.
{"formula": "Ba3Sr3As4P2", "space_group": "P-62m", "property": "dielectric response", "method": {"name": "r²SCAN perturbation theory for the field, and r²SCAN+rVV10 finite displacements for the vibrations, at 0 K", "program": "dft", "known_error": "In our tests against measurements, in r²SCAN, electronic permittivities of main-group and closed-shell compounds were typically 4% too high (65 crystals), and static ones under 20 were 4% off (85, mostly measured at room temperature)."}, "notes": ["In our tests on crystals that have gaps under 1.5 eV and no Pb or Bi, the electronic permittivity was up to 40% off.", "The indices and the reflectance, at normal incidence, hold well below the gap and above the vibrations, and the polarisability is by Clausius and Mossotti's relation. A single permittivity is a mean over directions, and the single index and the reflectance follow from the mean electronic permittivity. The principal indices are listed lowest first, and the birefringence is their spread.", "Tensors have x along a and y in the plane of a and b, and a Born tensor is that of the atom at its site's listed position, with a row for each direction of the field.", "The listed frequencies are harmonic, at Γ and transverse, with each degenerate set given once. Stability away from Γ wasn't calculated.", "The static permittivity is for a cell that keeps its shape, so it leaves out any part from a piezoelectric strain."], "caution": "Some of these results are doubtful; see the notes after them.", "structure": {"cell": {"a": 8.448, "c": 6.269}, "sites": [["Ba", "3f", 0.3005, 0, 0], ["Sr", "3g", 0.6506, 0, 0.5], ["As", "4h", "1/3", "2/3", 0.2084], ["P", "2e", 0, 0, 0.3221]], "relaxed_in": "r²SCAN+rVV10", "starting_structure": "a calculated one from the Open Quantum Materials Database"}, "values": {"static_permittivity": 12.5, "electronic_permittivity": 7.47, "ionic_permittivity": 5.03, "refractive_index": 2.73, "principal_refractive_indices": [2.509, 2.509, 3.136], "birefringence": 0.627, "reflectance_below_the_gap": 0.216, "electronic_polarisability_Å3_per_formula_unit": 63.2, "static_permittivity_tensor": [[10.2, 0, 0], [0, 10.2, 0], [0, 0, 17.1]], "electronic_permittivity_tensor": [[6.29, 0, 0], [0, 6.29, 0], [0, 0, 9.83]], "born_charges_e": [{"site": "Ba", "mean": 2.08, "tensor": [[2.24, 0, 0], [0, 2.05, 0], [0, 0, 1.96]]}, {"site": "Sr", "mean": 2.28, "tensor": [[2.14, 0, 0], [0, 2.19, 0], [0, 0, 2.53]]}, {"site": "As", "mean": -2.16, "tensor": [[-2.1, 0.03, 0], [-0.03, -2.1, 0], [0, 0, -2.27]]}, {"site": "P", "mean": -2.24, "tensor": [[-2.27, 0, 0], [0, -2.27, 0], [0, 0, -2.19]]}], "infrared_active_frequencies_cm-1": [86, 97, 101, 109, 129, 144, 152, 165, 195], "permittivity_that_each_adds": [0.02, 1.35, 0.13, 0.09, 0.37, 0.69, 0.73, 0.69, 0.96], "other_optical_frequencies_cm-1": [74, 83, 83, 93, 99, 120, 131, 132, 133, 144, 184, 187, 444], "highest_polar_longitudinal_frequency_cm-1": 224}, "ground_state": {"method": "r²SCAN+rVV10", "program": "dft", "energy_above_hull_meV_per_atom": 39, "magnetic_order": "none"}, "notes_on_the_results": {"notes": ["The least direct gap is only 0.74 eV in r²SCAN+rVV10, whose gaps are usually too narrow, so the electronic permittivity and the figures that grow with it may be too large. In our tests r²SCAN's ε∞ was 7% above measurement in GaAs, but 29% in Cu₂O, whose band edge has d states.", "Of the 5.03 that the ions add to the mean permittivity, 1.35 comes from the vibration at 97 cm⁻¹ (kinetic energy 69% As and 23% Ba), 0.96 from that at 195 cm⁻¹ (89% P) and 0.73 from that at 152 cm⁻¹ (60% As and 39% Ba). The polar vibrations' mean frequency, weighted by what each adds and taken over inverse squares, is 129 cm⁻¹.", "The lowest optical vibration's kinetic energy is 77% Ba and 19% As, and the highest one's 100% P.", "The remaining notes are on the crystal's structure and ground state.", "In r²SCAN+rVV10, a gap as narrow as this crystal's is often half the real one, or less."]}, "run_times": {"this_property": ["r²SCAN+rVV10 finite-difference Γ-point phonons with their ground state (12 atoms, 150 k-points): 2.5 min on 16 vCPUs (Intel Xeon).", "r²SCAN DFPT permittivity and Born charges with their ground state (12 atoms, 150 k-points, further k-points of its own for the field's response): 70 s on 16 vCPUs (Intel Xeon).", "Together these used 58 vCPU-minutes."]}}